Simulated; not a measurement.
{"formula": "Y2Sc3Si4", "space_group": "P2_1/c", "property": "relaxed structure and formation energy", "method": {"name": "r²SCAN", "program": "dft", "known_error": "On alloys and other crystals with few anions or none in our tests, it missed measured formation enthalpies by 0.05 eV per atom and volumes by 1.5% on average. Its competing phases and elements may have used any of our builds. Put on one zero, their energies agreed within 0.13 meV per atom in nine of ten, but about one magnetic run in fifty ended in another state."}, "notes": ["A learned potential took the relaxation's first steps, and DFT finished it. No distortion of lower symmetry was looked for, except any that an order of spins or orbitals brings, so the crystal may be unstable against one.", "The hull is built from a list of measured and predicted phases of these elements, in the same method. Most of those were relaxed by a learned potential and then loosely by DFT, which in a few left the potential's cell as it was.", "In our tests the cohesive energies of 22 transition metals missed by 0.4 eV per atom on average, and a compound carries its elements' errors in proportion.", "The states at the Fermi level are averaged over about 0.1 eV.", "A label such as Sc1 counts that element's sites, in the structure's order.", "The formation energy is relative to hcp Y (ferromagnetic in r²SCAN, unlike the real metal; the moments lower that metal by about 40 meV per Y atom), hcp Sc (ferromagnetic in r²SCAN, unlike the real metal; the moments lower that metal by about 40 meV per Sc atom) and diamond Si."], "structure": {"cell": {"a": 7.378, "b": 7.401, "c": 7.077, "beta": 108.16}, "sites": [["Y", "4e", 0.3049, 0.1749, 0.4263], ["Sc", "2a", 0, 0, 0], ["Sc", "4e", 0.2503, 0.6789, 0.2507], ["Si", "4e", 0.0063, 0.1214, 0.6275], ["Si", "4e", 0.4223, 0.5359, 0.6339]], "relaxed_in": "r²SCAN", "before_relaxation": {"source": "a calculated one from the Alexandria database", "space_group": "P2_1/c", "cell": {"a": 7.375, "b": 7.393, "c": 7.076, "beta": 108.12}, "sites": [["Y", "4e", 0.3056, 0.1742, 0.4266], ["Sc", "2a", 0, 0, 0], ["Sc", "4e", 0.2509, 0.6793, 0.2508], ["Si", "4e", 0.0064, 0.1214, 0.6275], ["Si", "4e", 0.4223, 0.5358, 0.6333]]}}, "values": {"formation_energy_eV_per_atom": -0.891, "energy_above_hull_meV_per_atom": 0, "cohesive_energy_eV_per_atom": 5.22, "band_gap_eV": 0.0, "states_at_fermi_level_per_eV_per_atom": 0.76, "unenhanced_sommerfeld_coefficient_mJ_per_K2_per_mol_of_atoms": 1.79, "density_g_per_cm3": 3.84, "volume_Å3_per_atom": 20.4, "magnetic_order": "none", "dimensions_of_bonding": 3, "is_polar": false, "nearest_neighbours_Å": {"Si–Si": 2.53, "Sc–Si": 2.72, "Y–Si": 2.93}, "neighbours": {"Y": "7 Si at 2.93 to 3.30 Å, 4 Sc at 3.41 to 3.59 Å and 3 Y (2 at 3.71 and 1 at 3.77 Å)", "Sc1": "6 Si (2 at 2.80, 2 at 2.94 and 2 at 2.97 Å), 4 Sc (2 at 3.19 and 2 at 3.21 Å) and 4 Y (2 at 3.41 and 2 at 3.44 Å)", "Sc2": "6 Si at 2.72 to 2.82 Å, 4 Sc (1 at 3.19, 1 at 3.21 and 2 at 3.69 Å) and 2 Y at 3.53 and 3.59 Å", "Si1": "1 Si at 2.53 Å, 5 Sc at 2.74 to 2.94 Å and 3 Y (1 at 2.95, 1 at 3.00 and 1 at 3.11 Å)", "Si2": "1 Si at 2.56 Å, 4 Sc at 2.72 to 2.97 Å and 4 Y at 2.93 to 3.30 Å"}, "lowest_mixture_of_other_formulas": [{"formula": "YSi", "space_group": "Cmcm", "share_of_atoms": 0.37, "formation_energy_eV_per_atom": -0.9, "structure_is_from": "the Materials Project"}, {"formula": "YSc4Si4", "space_group": "P2_12_12_1", "share_of_atoms": 0.333, "formation_energy_eV_per_atom": -0.854, "structure_is_by_analogy": true}, {"formula": "Sc5Si3", "space_group": "P6_3/mcm", "share_of_atoms": 0.296, "formation_energy_eV_per_atom": -0.81, "structure_is_from": "the Materials Project"}], "energy_above_that_mixture_meV_per_atom": -33}, "notes_on_the_results": {"notes": ["Another structure of this formula, one built by analogy with a form of Tb₂Ti₃Si₄, in space group P4_12_12, lies 5 meV per atom below the crystal, which counts as a tie, and has nearly the same volume.", "No lower state came from starting with parallel or opposed spins."]}, "run_times": {"relaxation_and_ground_state": ["The learned potential PET-MAD, first guess at the structure, which DFT may not use (18 atoms): 13 s on 4 vCPUs (AMD EPYC).", "r²SCAN single point (18 atoms, 24 k-points, spin-polarised): 53 s on 4 vCPUs (AMD EPYC).", "r²SCAN single point, 19 runs: from 7 s (18 atoms, 96 k-points, light settings) to 59 s (36 atoms, 60 k-points, spin-polarised, light settings) on 16 vCPUs, summing to 8.9 min.", "r²SCAN relaxation (18 atoms, 120 k-points, 5 steps): 18 s on 16 vCPUs (AMD EPYC).", "r²SCAN single point with band energies (18 atoms, 150 k-points, bands at 199 k-points): 25 s on 16 vCPUs (AMD EPYC).", "Together these used 2.6 vCPU-hours."]}}